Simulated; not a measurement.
{"formula": "CaCr2F12", "space_group": "P-1", "property": "orbital make-up of the electronic states", "method": {"name": "r²SCAN+U+rVV10 (U = 1 eV on Cr), with Löwdin's projections of the states", "program": "our DFT code", "known_error": "In our tests on eleven compounds of Cr to Ni, VASP's U, which acts on other orbitals than our DFT code's, gave the d states 1 to 9 points more of the valence edge, in one made the lowest empty state another band's, and moved the d states' centre up by up to 0.4 eV and the anion's p down by up to 0.6 in the five where those were compared, while another choice of orbitals often changes a share by 10 to 60% of itself."}, "notes": ["Our DFT code projects the states on free atoms' orbitals, made orthogonal by Löwdin's method, and our own script averages over energy, so counts and shares are approximate.", "A shell's centre is the mean energy of the middle 80% of its filled states, over all its element's atoms, and its marks are the means around their 10% and 90% points. Its count includes its share of the bonds, so a formally empty shell has one too.", "What a shell has below the lowest energy that is counted, as in the 2s bands of N, O and F, is left out, so its count can be short.", "Energies are from the valence-band top, and states are counted down to −12 eV. A shell may have gaps between its marks, so its centre is a mean and needn't be a level. Weight in a distant band can pull a mark far out, and the centre too.", "The U lowers the filled states of the shell that it acts on and raises the empty ones, so these figures depend on its size.", "The shares of the highest filled and the lowest empty state are means over any states that are degenerate with them. Those within 0.3 eV can differ, since a flatter band nearby can outweigh that state.", "The rest of the states lies in shells that aren't named, such as most elements' outer s, or in no orbital, as between the atoms. Most metals' empty p shells aren't projected on, so their neighbours' counts and shares take in part of that weight.", "The empty d shell of Ca is projected on for the shares, and not for the counts.", "The d shell of Ca is wide enough to take in part of the neighbours' states, so its weight in the filled states can be too high.", "The remaining notes are on the crystal's structure and ground state.", "In our tests on five chlorides and bromides, the gap in r²SCAN with a U was up to 1.5 eV too narrow. We have tested no fluoride, whose gap may be several eV too narrow.", "r²SCAN+U+rVV10 can choose the wrong magnetic order, or give one to a crystal that really has none."], "caution": "The crystal's structure or ground state is in some doubt; see the notes after the results.", "structure": {"cell": {"a": 4.861, "b": 5.341, "c": 8.671, "alpha": 74.8, "beta": 90.55, "gamma": 64.96}, "sites": [["Ca", "1a", 0, 0, 0], ["Cr", "2i", 0.2441, 0.5215, 0.7241], ["F", "2i", 0.0161, 0.2752, 0.1542], ["F", "2i", -0.0031, 0.7358, 0.549], ["F", "2i", 0.0424, 0.2988, 0.7719], ["F", "2i", 0.4161, 0.7449, 0.7138], ["F", "2i", 0.4871, 0.2878, 0.6303], ["F", "2i", 0.5042, 0.718, 0.0821]], "relaxed_in": "r²SCAN+U+rVV10 (U = 1 eV on Cr)", "starting_structure": "a calculated one from the Materials Project"}, "values": {"filled_shells": {"Cr 3d": {"electrons_per_atom": 3.6, "centre_eV": -4.56, "lower_mark_eV": -5.5, "upper_mark_eV": -0.8}, "F 2p": {"electrons_per_atom": 5.4, "centre_eV": -2.99, "lower_mark_eV": -5.0, "upper_mark_eV": -1.6}}, "shares_within_0.3_eV_of_the_valence_band_top_percent": {"F 2p": 48, "Cr 3d": 48, "the rest": 4}, "shares_within_0.3_eV_of_the_conduction_band_bottom_percent": {"Cr 3d": 61, "F 2p": 35, "the rest": 4}, "shares_of_the_highest_filled_state_percent": {"F 2p": 50, "Cr 3d": 47, "the rest": 3}, "shares_of_the_lowest_empty_state_percent": {"Cr 3d": 63, "F 2p": 31, "Ca 3d": 1, "the rest": 5}, "other_spins_edge_below_the_valence_band_top_eV": 1.42, "other_spins_edge_above_the_conduction_band_bottom_eV": 0.87, "top_and_bottom_have_opposite_spins": false}, "ground_state": {"method": "r²SCAN+U+rVV10", "program": "our DFT code", "energy_above_hull_meV_per_atom": 0, "magnetic_order": "ferromagnetic", "kind_of_order_is_decided_in_this_method": false}, "notes_on_the_results": {"notes": ["The remaining notes are on the crystal's structure and ground state.", "The magnetic order is undecided, since the lowest states are too close to rank with confidence.", "The electrons with a U may settle in several states, and this is the lowest that a search found in this cell."]}, "run_times": {"this_property": ["Our DFT code, r²SCAN+U+rVV10 single point with density of states, 2 runs (15 atoms, 196 k-points, 1,092-point k-mesh for the density of states, spin-polarised): 1.9 to 2.0 min each on 16 vCPUs (AMD EPYC).", "Of these, the runs added for the analysis of the shells (methods run: r²SCAN+U+rVV10) used 30 vCPU-minutes.", "Of these, the runs added for the analysis of the band edges (methods run: r²SCAN+U+rVV10) used 32 vCPU-minutes.", "A calculation may also rest on runs that weren't added for it."]}}